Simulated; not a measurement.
{"formula": "CaRuRhGe2", "space_group": "I-4m2", "property": "relaxed structure and formation energy", "method": {"name": "r²SCAN", "program": "dft", "known_error": "On alloys and other crystals with few anions or none in our tests, it missed measured formation enthalpies by 0.05 eV per atom and volumes by 1.5% on average. Its competing phases and elements may have used one too. Put on one zero, their energies agreed within 0.13 meV per atom in nine of ten, but about one magnetic run in fifty ended in another state."}, "notes": ["A learned potential took the relaxation's first steps, and DFT finished it. No distortion of lower symmetry was looked for, except any that an order of spins or orbitals brings, so the crystal may be unstable against one.", "The hull is built from a list of measured and predicted phases of these elements, in the same method. Most of those were relaxed by a learned potential and then loosely by DFT, which in a few left the potential's cell as it was.", "In our tests the cohesive energies of 22 transition metals missed by 0.4 eV per atom on average, and a compound carries its elements' errors in proportion.", "The states at the Fermi level are averaged over about 0.1 eV.", "The formation energy is relative to fcc Ca, hcp Ru, fcc Rh and diamond Ge.", "Our list of phases has no other structure of this formula, so none was compared."], "structure": {"cell": {"a": 4.209, "c": 10.144}, "sites": [["Ca", "2a", 0, 0, 0], ["Ru", "2c", 0, 0.5, 0.25], ["Rh", "2d", 0, 0.5, 0.75], ["Ge", "4e", 0, 0, 0.3691]], "relaxed_in": "r²SCAN", "before_relaxation": {"source": "a calculated one from the Open Quantum Materials Database", "space_group": "I-4m2", "cell": {"a": 4.227, "c": 10.243}, "sites": [["Ca", "2a", 0, 0, 0], ["Ru", "2c", 0, 0.5, 0.25], ["Rh", "2d", 0, 0.5, 0.75], ["Ge", "4e", 0, 0, 0.3702]]}}, "values": {"formation_energy_eV_per_atom": -0.731, "energy_above_hull_meV_per_atom": 0, "cohesive_energy_eV_per_atom": 5.05, "band_gap_eV": 0.0, "states_at_fermi_level_per_eV_per_atom": 0.46, "unenhanced_sommerfeld_coefficient_mJ_per_K2_per_mol_of_atoms": 1.08, "density_g_per_cm3": 7.2, "volume_Å3_per_atom": 17.97, "magnetic_order": "none", "dimensions_of_bonding": 3, "is_polar": false, "nearest_neighbours_Å": {"Rh–Ge": 2.43, "Ru–Ge": 2.43, "Ca–Ge": 3.26}, "neighbours": {"Ca": "8 Ge at 3.26 Å, 4 Ru at 3.30 Å and 4 Rh at 3.30 Å [2 more Ge at 3.74 Å]", "Ru": "4 Ge at 2.43 Å, 4 Rh at 2.98 Å and 4 Ca at 3.30 Å", "Rh": "4 Ge at 2.43 Å, 4 Ru at 2.98 Å and 4 Ca at 3.30 Å", "Ge": "2 Ru at 2.43 Å, 2 Rh at 2.43 Å, 1 Ge at 2.66 Å and 4 Ca at 3.26 Å [1 more Ca at 3.74 Å]"}, "lowest_mixture_of_other_formulas": [{"formula": "CaRh2Ge2", "space_group": "I4/mmm", "share_of_atoms": 0.5, "formation_energy_eV_per_atom": -0.867, "structure_is_from": "the Materials Project"}, {"formula": "CaRu2Ge2", "space_group": "I4/mmm", "share_of_atoms": 0.5, "formation_energy_eV_per_atom": -0.56, "structure_is_from": "the Materials Project"}], "energy_above_that_mixture_meV_per_atom": -18}, "notes_on_the_results": {"notes": ["The relaxed crystal is itself among the listed phases, one from Alexandria.", "No lower state came from starting with parallel or opposed spins."]}, "run_times": {"relaxation_and_ground_state": ["The learned potential PET-MAD, first guess at the structure, which DFT may not use (5 atoms): 15 s on 4 vCPUs (AMD EPYC).", "r²SCAN single point, 11 runs: from 8 s (5 atoms, 400 k-points, light settings) to 37 s (10 atoms, 216 k-points, spin-polarised, light settings) on 4 vCPUs (AMD EPYC), summing to 2.6 min.", "r²SCAN single point (10 atoms, 256 k-points, spin-polarised, light settings): 16 s on 16 vCPUs (AMD EPYC).", "r²SCAN relaxation (5 atoms, 400 k-points, 5 steps): 14 s on 4 vCPUs (AMD EPYC).", "r²SCAN single point with band energies (5 atoms, 512 k-points, bands at 210 k-points): 22 s on 4 vCPUs (AMD EPYC).", "Together these used 18 vCPU-minutes."]}}